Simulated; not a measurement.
{"formula": "C10H18", "space_group": "P2_1/c", "property": "electric field gradients and quadrupole couplings", "method": {"name": "r²SCAN+rVV10", "program": "dft", "known_error": "In our tests on 74 crystals, 83 quadrupole couplings of various elements lay typically 10% from the measured ones, and within 25% four times in five, though small ones can be far off."}, "notes": ["The gradients are for atoms at rest. Vzz is the tensor's principal value of largest size. A coupling is the size of eQVzz/h, for the isotope's tabulated quadrupole moment Q (Stone, IAEA, INDC(NDS)-0833, 2021). A site's number counts its element's sites in the structure's order.", "Our tests had no ²H. Where water or a CH₃, NH₃ or NH₄ group turns, a measured coupling is an average, and can be far smaller.", "The remaining notes are on the crystal's structure and ground state.", "In a crystal of molecules, the gap in r²SCAN+rVV10 was typically 35 to 45% narrower than by G₀W₀ in our tests."], "caution": "Some of these results are doubtful; see the notes after them.", "values": {"sites": {"C1": {"Vzz_1e21_V_per_m2": -0.35, "asymmetry": 0.06}, "C2": {"Vzz_1e21_V_per_m2": -0.41, "asymmetry": 0.81}, "C3": {"Vzz_1e21_V_per_m2": -0.59, "asymmetry": 0.31}, "C4": {"Vzz_1e21_V_per_m2": 3.12, "asymmetry": 0.53}, "C5": {"Vzz_1e21_V_per_m2": 2.65, "asymmetry": 0.43}, "H1": {"Vzz_1e21_V_per_m2": 2.72, "asymmetry": 0.03, "Vzz_axis": "towards a neighbouring C", "isotope": "2H", "quadrupole_coupling_size_MHz": 0.188, "highest_NQR_line_MHz": 0.142}, "H2": {"Vzz_1e21_V_per_m2": 2.72, "asymmetry": 0.02, "Vzz_axis": "towards a neighbouring C", "isotope": "2H", "quadrupole_coupling_size_MHz": 0.188, "highest_NQR_line_MHz": 0.142}, "H3": {"Vzz_1e21_V_per_m2": 2.7, "asymmetry": 0.02, "Vzz_axis": "towards a neighbouring C", "isotope": "2H", "quadrupole_coupling_size_MHz": 0.187, "highest_NQR_line_MHz": 0.141}, "H4": {"Vzz_1e21_V_per_m2": 2.72, "asymmetry": 0.02, "Vzz_axis": "towards a neighbouring C", "isotope": "2H", "quadrupole_coupling_size_MHz": 0.188, "highest_NQR_line_MHz": 0.142}, "H5": {"Vzz_1e21_V_per_m2": 2.69, "asymmetry": 0.01, "Vzz_axis": "towards a neighbouring C", "isotope": "2H", "quadrupole_coupling_size_MHz": 0.186, "highest_NQR_line_MHz": 0.14}, "H6": {"Vzz_1e21_V_per_m2": 2.82, "asymmetry": 0.05, "Vzz_axis": "towards a neighbouring C", "isotope": "2H", "quadrupole_coupling_size_MHz": 0.195, "highest_NQR_line_MHz": 0.149}, "H7": {"Vzz_1e21_V_per_m2": 2.71, "asymmetry": 0.03, "Vzz_axis": "towards a neighbouring C", "isotope": "2H", "quadrupole_coupling_size_MHz": 0.187, "highest_NQR_line_MHz": 0.142}, "H8": {"Vzz_1e21_V_per_m2": 2.88, "asymmetry": 0.05, "Vzz_axis": "towards a neighbouring C", "isotope": "2H", "quadrupole_coupling_size_MHz": 0.199, "highest_NQR_line_MHz": 0.152}, "H9": {"Vzz_1e21_V_per_m2": 2.89, "asymmetry": 0.06, "Vzz_axis": "towards a neighbouring C", "isotope": "2H", "quadrupole_coupling_size_MHz": 0.2, "highest_NQR_line_MHz": 0.153}}}, "structure": {"cell": {"a": 11.499, "b": 4.774, "c": 8.469, "beta": 106.59}, "sites": [["C", "4e", 0.0628, 0.061, 0.0096], ["C", "4e", 0.1253, 0.5641, 0.3901], ["C", "4e", 0.2521, 0.0569, 0.9106], ["C", "4e", 0.3149, 0.5826, 0.3], ["C", "4e", 0.4136, 0.7407, 0.3527], ["H", "4e", 0.0555, 0.2111, 0.4922], ["H", "4e", 0.0689, 0.5319, 0.2631], ["H", "4e", 0.12, 0.0275, 0.1361], ["H", "4e", 0.1328, 0.7084, 0.9083], ["H", "4e", 0.2441, 0.2824, 0.8842], ["H", "4e", 0.2738, 0.5547, 0.168], ["H", "4e", 0.3067, 0.0345, 0.0391], ["H", "4e", 0.4559, 0.6564, 0.7691], ["H", "4e", 0.4566, 0.7304, 0.9836]], "relaxed_in": "r²SCAN+rVV10", "starting_structure": "a measured one from the Crystallography Open Database"}, "ground_state": {"method": "r²SCAN+rVV10", "program": "dft", "energy_above_hull_meV_per_atom": 109, "magnetic_order": "none"}, "notes_on_the_results": {"notes": ["Where the asymmetry is near 1, Vzz's sign and axis say little.", "The remaining notes are on the crystal's structure and ground state.", "Its volume ends 8% smaller than in the measured structure from which it began. The calculation leaves out thermal and zero-point expansion."]}, "run_times": {"this_property": ["r²SCAN+rVV10 single point with electric field gradients (56 atoms, 96 k-points): 12 s on 16 vCPUs (AMD EPYC)."]}}